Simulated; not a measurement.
{"material": "amorphous Sb₄₇Se₃₃Te₂₀", "family": "selector and phase-change alloys", "design": {"base": "Sb", "second": "Te", "second_percent": 20, "third": "Se", "third_percent": 33, "fourth": null, "fourth_percent": 0}, "nominal_atomic_percent": {"Sb": 47.0, "Se": 33.0, "Te": 20.0}, "method": "One cell of this glass, which learned potentials quenched from the melt and DFT then relaxed. One cell's values scatter about the glass's. The melts were cooled under a load, which was chosen to bring six trial glasses near their measured densities. So fast a quench leaves more disorder than a real glass has, and the composition may really crystallise or unmix. VASP then calculated the cells in r²SCAN+rVV10 at one k-point, without spin. A cell counts as relaxed if no force is over 0.15 eV/Å. A learned potential proposes how the ions follow a strain or a field, and directions in which it slides are pinned. That can leave one cell's modulus a fifth too high. The moduli are Voigt's averages, an upper bound. Neighbours are counted within 0.4 Å of the sum of their covalent radii but not across four-membered rings, and their means are over the atoms. The mean bond length averages each kind of bond's median. The formation energy is from the elements' crystals and molecules, whose runs had their own cutoff and k-meshes, with no correction. The electrons' responses are plain r²SCAN's. The spectrum is of independent electrons on a finer mesh, with the empty bands raised by HSE06's shift. Tauc's line is fitted where α is 100,000 to 400,000 per cm. The index is at 1550 nm, from that spectrum alone. The index leaves out the defects' absorption, below the Tauc gap or under 0.25 eV in r²SCAN. A nearly gapless cell's index can be a fifth from the others'.", "check_against_measurements": {"summary": "Against measurements on chalcogenide films and glasses, this method's mean error, and its root-mean-square error in a change, were: density 3% low and 4% (32 cases, and 1 with no value); Young's modulus 14% low and 20% (32 cases); index 7% high and 11% (18 cases); dielectric constant κ 4% high and 24% (8 cases, and 2 with no value); Tauc gap 22% low and 29% (27 cases). Over amorphous materials of all sorts, they were 1% high and 2% for 50 bond lengths, and 1% high and 13% for 53 coordination numbers. Between like materials the Tauc gap did no better than predicting no change. There were too few cases to judge dielectric constant κ. No formation energy or thermal conductivity was compared.", "properties": {"density": {"bar": "met", "least_change_taken_as_resolved": "10%"}, "Young's modulus": {"bar": "missed, with an error in a change of 20%, against a bar of 13% and 44% for predicting no change", "least_change_taken_as_resolved": "22%"}, "refractive index": {"bar": "missed, with an error in a change of 11%, against a bar of 3.5% and 22% for predicting no change", "least_change_taken_as_resolved": "13%"}, "mean bond length": {"bar": "missed, with an error in a change of 2.7% among films, against a bar of 2% and 22% for predicting no change", "least_change_taken_as_resolved": "4%"}, "mean coordination number": {"bar": "missed, with an error in a change of 13% (15% among films), against a bar of 10% and 69% for predicting no change", "least_change_taken_as_resolved": "17%"}}, "failed": {"Tauc gap, between like materials": "an error in a change of 29%, against a bar of 9% and 24% for predicting no change"}}, "atoms_in_the_cell": {"Sb": 46, "Se": 32, "Te": 20}, "density_g_per_cm3": 5.528, "youngs_modulus_gpa": 18.043, "mean_coordination": 2.551, "mean_bond_length_angstrom": 2.762, "formation_energy_ev_per_atom": -0.089, "static_dielectric_constant": 34.276, "refractive_index": 4.056, "tauc_gap_ev": 0.951, "bulk_modulus_gpa": 16.388, "shear_modulus_gpa": 6.853, "electronic_dielectric_constant": 14.562, "hse06_gap_between_levels_at_gamma_ev": 1.047, "failures": [], "structure_from_the_learned_potential": {"cubic_cell_side_angstrom": 14.503, "positions_angstrom": {"Sb": [[11.688, 7.303, 10.288], [4.73, 7.158, 8.029], [12.521, 7.557, 0.08], [11.305, 4.246, 12.622], [9.32, 0.355, 5.494], [4.364, 11.933, 4.781], [10.121, 9.1, 0.386], [0.165, 9.855, 5.687], [6.756, 3.637, 12.932], [13.95, 9.306, 1.967], [3.355, 8.235, 4.055], [8.517, 9.379, 4.138], [14.453, 11.407, 0.005], [9.23, 0.73, 11.146], [12.198, 3.148, 4.145], [1.593, 3.862, 5.715], [12.674, 5.567, 5.75], [7.321, 13.923, 2.065], [3.532, 2.13, 11.384], [10.783, 10.937, 12.669], [10.849, 3.163, 9.976], [8.306, 5.446, 7.057], [6.447, 4.642, 2.344], [5.481, 13.078, 13.31], [10.985, 10.678, 6.645], [6.419, 2.353, 8.898], [13.544, 4.44, 1.904], [9.071, 3.892, 3.412], [14.343, 10.851, 9.669], [12.918, 14.36, 2.166], [1.071, 1.122, 14.212], [5.883, 10.071, 1.187], [11.485, 10.741, 2.408], [3.361, 4.47, 14.035], [4.161, 6.585, 12.161], [1.593, 7.765, 12.797], [12.111, 14.476, 11.57], [3.594, 11.462, 11.849], [13.127, 0.19, 7.301], [3.501, 11.1, 7.506], [3.945, 1.222, 2.573], [0.783, 6.83, 8.848], [8.496, 11.572, 9.607], [6.892, 7.901, 9.84], [1.888, 0.326, 9.615], [4.482, 1.148, 6.233]], "Se": [[1.86, 2.582, 1.759], [5.698, 5.302, 6.546], [11.128, 5.288, 8.555], [6.022, 1.07, 11.108], [2.277, 10.579, 3.629], [8.546, 7.945, 7.824], [13.338, 8.806, 7.928], [14.196, 4.295, 7.457], [9.495, 9.514, 10.897], [6.132, 2.353, 1.189], [11.198, 1.818, 6.864], [8.091, 11.31, 2.035], [6.119, 10.432, 9.544], [13.245, 1.917, 10.262], [9.147, 6.217, 4.719], [6.611, 14.04, 4.507], [11.353, 5.818, 1.703], [1.288, 3.475, 12.73], [2.762, 2.472, 7.685], [8.558, 11.321, 5.849], [8.036, 2.675, 5.486], [1.031, 11.919, 7.114], [8.4, 12.832, 11.933], [10.046, 6.482, 12.19], [6.341, 10.309, 13.21], [11.83, 12.695, 0.481], [2.146, 8.258, 6.388], [3.789, 0.806, 13.615], [11.233, 8.895, 4.799], [0.889, 13.365, 1.677], [2.763, 14.216, 4.858], [4.349, 3.051, 4.34]], "Te": [[7.254, 6.026, 0.002], [4.288, 13.498, 8.86], [7.763, 4.475, 10.294], [13.952, 5.773, 11.143], [12.394, 12.764, 5.224], [9.251, 2.529, 13.767], [2.178, 9.078, 10.056], [13.235, 9.552, 12.117], [2.651, 10.072, 14.156], [1.103, 12.963, 11.708], [0.234, 6.206, 3.915], [11.784, 12.763, 9.286], [3.376, 5.296, 9.776], [0.026, 1.627, 4.778], [8.151, 0.172, 8.341], [12.697, 1.866, 0.176], [5.736, 9.153, 5.338], [9.84, 0.73, 2.621], [4.406, 12.496, 1.416], [2.167, 6.55, 0.945]]}}, "structure_relaxed_by_dft": {"cubic_cell_side_angstrom": 14.748, "positions_angstrom": {"Sb": [[11.999, 7.267, 10.398], [4.731, 7.29, 7.642], [12.961, 7.686, 0.047], [11.492, 4.244, 12.813], [9.392, 0.405, 5.487], [4.393, 12.28, 4.962], [10.467, 9.124, 0.156], [0.063, 10.558, 5.879], [6.916, 3.887, 13.14], [14.199, 9.541, 1.952], [3.046, 8.679, 4.182], [8.621, 9.422, 4.898], [0.042, 11.568, 14.661], [9.265, 0.616, 11.365], [12.345, 3.261, 4.241], [1.567, 3.655, 5.708], [13.046, 5.525, 5.996], [7.683, 13.731, 2.094], [3.594, 2.176, 11.798], [11.043, 10.971, 12.687], [10.921, 3.14, 10.198], [8.587, 5.43, 6.964], [6.416, 4.878, 2.294], [5.577, 13.095, 13.53], [11.046, 10.94, 7.06], [6.502, 2.367, 9.234], [13.849, 4.504, 2.06], [9.032, 3.995, 3.287], [14.604, 11.166, 9.844], [13.142, 14.42, 2.179], [1.087, 1.167, 14.57], [5.988, 10.147, 1.319], [11.612, 10.915, 2.191], [3.371, 4.516, 14.336], [4.147, 6.581, 12.366], [1.609, 7.789, 13.052], [12.194, 14.701, 11.771], [3.507, 11.721, 11.981], [13.246, 0.314, 7.379], [3.476, 11.493, 7.692], [4.213, 1.315, 2.434], [0.992, 6.731, 9.138], [8.631, 11.722, 9.767], [6.888, 8.088, 9.494], [2.04, 0.431, 9.878], [4.655, 1.209, 6.209]], "Se": [[1.982, 2.569, 1.889], [5.961, 5.33, 6.514], [11.395, 5.211, 8.749], [6.161, 1.227, 11.522], [2.272, 11.141, 3.769], [8.734, 8.087, 7.599], [13.516, 9.465, 8.012], [14.564, 4.065, 7.577], [9.678, 9.591, 10.917], [6.304, 2.547, 1.134], [11.281, 1.869, 6.931], [8.238, 11.098, 2.385], [6.223, 10.622, 9.569], [13.336, 1.956, 10.589], [9.642, 6.15, 4.672], [6.77, 14.378, 4.379], [11.764, 6.03, 1.699], [1.28, 3.496, 13.065], [2.906, 2.463, 7.694], [8.57, 11.658, 6.141], [8.085, 2.779, 5.405], [1.081, 12.532, 7.301], [8.517, 12.922, 12.089], [10.403, 6.581, 12.351], [6.523, 10.48, 13.597], [12.04, 12.814, 0.365], [1.832, 8.695, 6.483], [3.766, 0.654, 13.926], [11.292, 9.197, 5.133], [0.894, 13.526, 1.615], [2.933, 14.515, 4.86], [4.518, 3.074, 4.334]], "Te": [[7.361, 6.283, 14.741], [4.396, 13.79, 9.16], [7.95, 4.568, 10.407], [14.239, 5.748, 11.339], [12.387, 12.986, 5.546], [9.39, 2.793, 14.069], [2.138, 9.1, 10.271], [13.527, 9.702, 12.15], [2.668, 10.198, 14.296], [1.185, 13.368, 12.022], [0.316, 6.201, 4.112], [12.125, 13.006, 9.517], [3.356, 5.297, 9.947], [14.532, 1.532, 4.658], [8.307, 0.253, 8.614], [12.932, 1.864, 0.419], [5.507, 9.237, 5.509], [10.046, 0.55, 2.688], [4.568, 12.612, 1.413], [2.175, 6.579, 0.994]]}}, "run_times": ["melt and quench on a learned NEP in LAMMPS, and an anneal on PET-MAD-S 1.6, 6 runs (98 to 102 atoms): 915 to 1,440 s each on 4 vCPUs (AMD EPYC).", "r²SCAN+rVV10 relaxation in VASP, 6 runs (98 to 102 atoms): 605 to 1,037 s each on 16 vCPUs (AMD EPYC, Intel Xeon).", "r²SCAN response to a field in VASP, with no result, 2 runs: 127 to 3,669 s each on 16 vCPUs (AMD EPYC, Intel Xeon).", "r²SCAN+rVV10 elastic constants in VASP, 6 runs (98 to 102 atoms): 851 to 1,386 s each on 16 vCPUs (AMD EPYC, Intel Xeon).", "HSE06 levels in VASP, 4 runs (98 to 102 atoms): 138 to 264 s each on 16 vCPUs (AMD EPYC, Intel Xeon).", "r²SCAN optical spectrum in VASP, 4 runs (98 to 102 atoms): 534 to 651 s each on 16 vCPUs (AMD EPYC, Intel Xeon).", "r²SCAN response to a field in VASP, 2 runs (98 to 102 atoms): 2,165 to 4,130 s each on 16 vCPUs (AMD EPYC).", "r²SCAN+rVV10 force constants in VASP, 2 runs (98 to 102 atoms): 516 to 701 s each on 16 vCPUs (AMD EPYC, Intel Xeon)."]}